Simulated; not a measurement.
{"conductor": "Ru (hcp)", "grain_boundary": "asymmetric 70° boundary (10 -6 -4 1)/(8 -6 -2 -9)", "guest": "O", "series": ["O at the asymmetric 70° boundary (10 -6 -4 1)/(8 -6 -2 -9) of Ru (hcp)", "1.99 guests per nm² at the asymmetric 70° boundary (10 -6 -4 1)/(8 -6 -2 -9) of Ru (hcp)"], "method_of_the_energies": "Plane-wave PAW DFT in our DFT code, at 0 K, without vibrations or spin–orbit coupling. The periodic cell has 240 atoms, and two boundaries about 16 Å apart, which an inversion makes alike. r²SCAN relaxed its atoms (to 0.015 eV/Å, on a coarser mesh, and without the program's test for saddles) and its third vector. The energies are single points on a mesh of 20 k-points in the whole zone, in a single layer along the normal, with a Gaussian smearing of 0.15 eV extrapolated to none, and with the search for lower electronic states on. Those in PBEsol and RPBE are on r²SCAN's structures, scaled evenly to each method's own bulk volume. The plane waves fade out smoothly around 540 eV in r²SCAN, 510 eV in PBEsol and 510 eV in RPBE. The segregation energy is the mean cost of moving a guest to the boundary from the perfect crystal, so a negative one favours the boundary. In the perfect crystal the guest has the lowest of 3 forms that r²SCAN relaxed, in holes that a learned potential proposed or in an atom's place. That cell is fixed, and has 144 sites and 66 k-points. Any of the host's atoms that are gained or lost count at the bulk's energy. The clean boundary has the same cutoffs and k-points.", "method_of_the_resistance": "Landauer transmission at zero bias between two semi-infinite perfect crystals, from plane-wave PAW DFT in our DFT code, in r²SCAN, PBEsol and LAK (the meta-GGA of Lebeda, Aschebrock and Kümmel), all on one structure. The junction's potential comes from a slab of 345 atoms, with about 15 Å or more of each crystal, k-points that span 38 Å or more, a Gaussian smearing of 0.1 eV and no search for lower electronic states. Each crystal's potential comes from a bulk run of its own. The plane waves fade out smoothly around 540 eV in r²SCAN, 510 eV in PBEsol and 570 eV in LAK. The conductance per area, G, is averaged over the electrons' energies at 300 K, with the atoms at rest, and is summed over 52 inequivalent k-points in r²SCAN, on a fixed mesh of 10×10. With G₁ and G₂ the perfect crystals' ballistic conductances, the specific resistance is 1/G − (1/G₁ + 1/G₂)/2, a formula that takes the arriving electrons' directions to be randomised. 1 fΩ m² is 10⁻¹⁵ Ω m². The junction is one boundary of the periodic cell, cut midway to the next on each side, and not relaxed again. The program's second, refined self-consistent run was left out.", "structure_found_by": "The clean boundary is the lowest that r²SCAN relaxed after a search on learned potentials. Each of its repeats was given 2 guests. 2 independent searches, and one more from their best, made 4,613 trials on the learned NEP89 and PET-MAD-XS, many with annealing, that varied the guests' places and the host's atoms. The learned PET-MAD ranked the best, and another learned potential annealed the lowest again. r²SCAN relaxed 7 candidates, and this is the lowest that ended soundly, as the relaxation's mesh ranked them. No larger repeat was tried, and the search kept the boundary to a layer about 10 Å thick. The host could rebuild, so the added resistance includes any change of the host's own form, and the segregation energy any gain that the clean boundary's search had missed.", "tests": "For three lone O and C atoms at such boundaries in Ru and Cu, finer meshes at the boundary changed the segregation energy by at most 0.025 eV (2.5%). A finer sum over k-points, with 15 Å of each crystal in place of 11, changed the added resistance by at most 3% of itself. Thicker grains weren't tested with a guest. Without one, grains about 1.7 times as thick changed the resistance by 7% in MoSi2, by 4% in Cu and by under 2% in seven other conductors. On 15 ordered grain boundaries in 11 conductors, 25 Å of each crystal in the slab changed the resistance by at most 0.5%. As a second code, SIESTA with TBtrans repeated 21 of our smaller general boundaries and faults in PBEsol, on the same structures and by the same formula. Of those, 9 had guests, and all were drawn at random. Our DFT code's whole resistance differed from SIESTA's by a median 0.9%, and by at most 19%.", "lab_check": "We found no usable measurement of what a known amount of an impurity adds to a boundary's resistance. On elemental metals' clean boundaries this method missed its lab check, as in earlier studies, since real polycrystals resisted up to several times as much. These energies haven't been compared with measurements.", "geometry": {"chosen": "At random, from the boundaries with unlike planes on the two sides that fit a small periodic cell, are turned by over 15° and lie over 10° from a symmetric one. It stands for a general boundary, but isn't a draw from a real film's.", "lower grain": {"plane": "(10 -6 -4 1)", "along_x": "[0 -1 1 -2]"}, "upper grain": {"plane": "(8 -6 -2 -9)", "along_x": "[-2 -5 7 0]"}, "disorientation_deg": 70, "that_smallest_equivalent_rotation's_axis_from_the_boundary's_normal_deg": 36, "largest_strain_of_either_grain_in_the_plane_percent": 0.14, "r²SCAN_lattice_constants_A": [2.704, 2.704, 4.262]}, "doubts": ["Some of these results are doubtful; see the notes after them."], "guests_per_nm2": 1.99, "segregation_energy_eV": {"r²SCAN": -2.72, "PBEsol": -2.8, "RPBE": -2.57}, "resistance": {"r²SCAN": {"specific_resistance_fOhm_m2": 0.791, "conductance_per_fOhm_m2": 0.7017, "perfect_crystal's_ballistic_conductance_per_fOhm_m2": {"lower grain": 1.48, "upper grain": 1.69}, "percent_of_channels_reflected": {"lower grain": 52.7, "upper grain": 58.4}, "percent_that_must_reflect_for_want_of_a_channel_at_the_same_wavevector_of_this_cell": {"lower grain": 0.0, "upper grain": 12.0}, "change_in_the_resistance_on_every_other_k_point_percent": 0.0}, "PBEsol": {"specific_resistance_fOhm_m2": 0.79, "conductance_per_fOhm_m2": 0.7009, "perfect_crystal's_ballistic_conductance_per_fOhm_m2": {"lower grain": 1.48, "upper grain": 1.68}, "percent_of_channels_reflected": {"lower grain": 52.5, "upper grain": 58.2}, "percent_that_must_reflect_for_want_of_a_channel_at_the_same_wavevector_of_this_cell": {"lower grain": 0.0, "upper grain": 13.0}, "change_in_the_resistance_on_every_other_k_point_percent": -0.1}, "LAK": {"specific_resistance_fOhm_m2": 0.802, "conductance_per_fOhm_m2": 0.697, "perfect_crystal's_ballistic_conductance_per_fOhm_m2": {"lower grain": 1.48, "upper grain": 1.69}, "percent_of_channels_reflected": {"lower grain": 53.1, "upper grain": 58.7}, "percent_that_must_reflect_for_want_of_a_channel_at_the_same_wavevector_of_this_cell": {"lower grain": 0.0, "upper grain": 12.0}, "change_in_the_resistance_on_every_other_k_point_percent": -0.2}}, "its_range_across_methods_as_percent_of_their_mean": 1.5, "resistivity_that_one_such_boundary_across_a_line_every_10_nm_would_add_uOhm_cm": {"r²SCAN": 7.91, "PBEsol": 7.9, "LAK": 8.02}, "the_clean_boundary": {"r²SCAN_energy_J_m2": 2.21, "specific_resistance_fOhm_m2": {"r²SCAN": 0.76, "PBEsol": 0.763, "LAK": 0.765}}, "added_resistance": {"fOhm_m2": {"r²SCAN": 0.032, "PBEsol": 0.027, "LAK": 0.037}, "as_percent_of_the_clean": {"r²SCAN": 4.2, "PBEsol": 3.6, "LAK": 4.8}, "agreement": "Every method has the resistance rise.", "fOhm_m2_on_every_other_k_point": {"r²SCAN": 0.029, "PBEsol": 0.026, "LAK": 0.032}}, "the_boundary": {"about": "In r²SCAN, against the perfect crystal with as many atoms. An atom is disturbed if its dozen or so nearest neighbours lie, as a root mean square, over 0.26 Å from their places on either side. Those counts, the distances and the holes are of the host's atoms alone. A guest's neighbours reach to 1.25 times its shortest bond to another element, allowing for the atoms' sizes.", "guests": [{"height_over_the_boundary's_plane_A": 0.0, "neighbours_A": [["Ru", 2.05], ["Ru", 2.05], ["Ru", 2.05], ["Ru", 2.17]], "Voronoi_volume_A3": 12.4, "Bader_charge_e": -0.97}, {"height_over_the_boundary's_plane_A": 0.7, "neighbours_A": [["Ru", 1.99], ["Ru", 2.01], ["Ru", 2.02], ["Ru", 2.06]], "Voronoi_volume_A3": 12.7, "Bader_charge_e": -0.99}], "the_guest_in_the_bulk": {"sort": "an added atom", "neighbours_A": [["Ru", 1.88], ["Ru", 1.91], ["Ru", 1.91], ["Ru", 1.91]], "Voronoi_volume_A3": 9.9, "Bader_charge_e": -0.98}, "with_the_guests": {"repeat's_area_A2": 100.7, "excess_volume_A3_per_A2": 0.41, "disturbed_atoms_per_nm2": 33.8, "thickness_of_their_layer_A": 5.9, "change_in_pairs_within_3.24_A_per_nm2": {"Ru–Ru": -17.9}, "shortest_distances_A": {"Ru–Ru": {"here": 2.4, "in_the_bulk": 2.64}}, "roomiest_hole's_distance_to_its_atoms_A": {"here": 2.24, "in_the_bulk": 1.89}}, "clean": {"repeat's_area_A2": 100.7, "excess_volume_A3_per_A2": 0.29, "disturbed_atoms_per_nm2": 38.7, "thickness_of_their_layer_A": 6.9, "change_in_pairs_within_3.24_A_per_nm2": {"Ru–Ru": -16.9}, "shortest_distances_A": {"Ru–Ru": {"here": 2.39, "in_the_bulk": 2.64}}, "roomiest_hole's_distance_to_its_atoms_A": {"here": 2.11, "in_the_bulk": 1.89}}}, "structure": {"repeat_in_the_plane_A": [[9.7382, 0.0, 0.0], [4.1066, 10.3436, 0.0]], "lower_crystal": {"fills_the_heights_below_A": -0.134, "vectors_A": [[-9.7382, 0.0, 0.0], [-4.1066, -10.3436, 0.0], [-3.7427, -2.0334, 0.2681]], "atoms_A": [["Ru", 5.054, 1.687, -1.586], ["Ru", 3.558, 0.169, -0.022]]}, "atoms_between_A": [["Ru", 3.563, 0.167, -0.015], ["Ru", 10.282, 10.177, 0.015], ["Ru", 3.917, 8.478, 0.258], ["Ru", 6.54, 8.141, 0.294], ["Ru", 9.911, 6.448, 0.523], ["Ru", 2.802, 6.112, 0.559], ["Ru", 6.173, 4.415, 0.783], ["Ru", 8.795, 4.075, 0.811], ["Ru", 2.439, 2.377, 1.037], ["Ru", 5.06, 2.039, 1.084], ["Ru", 8.419, 0.343, 1.297], ["Ru", 1.311, 0.001, 1.364], ["Ru", 8.791, 8.661, 1.585], ["Ru", 11.41, 8.319, 1.645], ["Ru", 5.039, 6.633, 1.88], ["Ru", 7.665, 6.288, 1.912], ["Ru", 11.053, 4.594, 2.104], ["Ru", 3.932, 4.254, 2.147], ["Ru", 7.302, 2.543, 2.395], ["Ru", 9.931, 2.208, 2.396], ["Ru", 3.555, 0.522, 2.666], ["Ru", 6.173, 0.175, 2.725], ["Ru", 3.924, 8.826, 2.966], ["Ru", 6.543, 8.501, 2.979], ["Ru", 9.913, 6.821, 3.221], ["Ru", 2.784, 6.476, 3.262], ["Ru", 8.803, 4.415, 3.452], ["Ru", 6.185, 4.758, 3.478], ["Ru", 2.434, 2.73, 3.712], ["Ru", 5.047, 2.4, 3.783], ["Ru", 8.442, 0.677, 3.957], ["Ru", 1.338, 0.344, 4.041], ["Ru", 8.779, 9.019, 4.323], ["Ru", 11.388, 8.689, 4.349], ["Ru", 5.052, 6.968, 4.531], ["Ru", 7.639, 6.659, 4.574], ["Ru", 3.946, 4.606, 4.787], ["Ru", 11.038, 4.93, 4.789], ["Ru", 9.948, 2.574, 5.006], ["Ru", 7.304, 2.897, 5.073], ["Ru", 6.178, 0.576, 5.387], ["Ru", 3.568, 0.863, 5.396], ["Ru", 3.977, 9.067, 5.676], ["Ru", 6.625, 8.829, 5.724], ["Ru", 9.892, 7.152, 5.897], ["Ru", 12.418, 6.831, 5.939], ["Ru", 8.774, 4.844, 6.01], ["Ru", 6.16, 5.273, 6.244], ["Ru", 5.023, 2.862, 6.374], ["Ru", 2.374, 3.042, 6.446], ["Ru", 8.495, 0.865, 6.488], ["Ru", 1.361, 0.638, 6.695], ["Ru", 8.786, 9.414, 6.971], ["Ru", 11.461, 8.959, 7.066], ["Ru", 3.715, 5.093, 7.24], ["Ru", 10.821, 5.157, 7.482], ["Ru", 9.644, 2.77, 7.519], ["Ru", 7.783, 7.069, 7.614], ["O", 4.684, 8.609, 7.681], ["Ru", 7.007, 2.288, 7.849], ["Ru", 3.962, 1.386, 8.1], ["Ru", 8.015, 4.609, 8.28], ["Ru", 6.489, 9.237, 8.433], ["O", 10.158, 9.609, 8.444], ["Ru", 5.197, 6.825, 8.555], ["Ru", 5.5, 4.241, 8.713], ["Ru", 1.623, 1.552, 9.015], ["Ru", 12.188, 6.508, 9.079], ["Ru", 2.789, 3.836, 9.181], ["Ru", 8.807, 1.125, 9.304], ["Ru", 3.515, 8.852, 9.341], ["Ru", 9.567, 6.16, 9.622], ["Ru", 6.129, 0.797, 9.814], ["Ru", 9.963, 3.544, 9.839], ["Ru", 10.704, 8.502, 9.999], ["Ru", 6.911, 5.793, 10.219], ["Ru", 7.308, 3.074, 10.278], ["Ru", 8.04, 8.138, 10.401], ["Ru", 3.559, 0.407, 10.452], ["Ru", 4.313, 5.417, 10.666], ["Ru", 4.675, 2.747, 10.732], ["Ru", 0.956, 0.05, 10.949], ["Ru", 5.433, 7.795, 11.014], ["Ru", 11.465, 5.059, 11.245], ["Ru", 2.095, 2.413, 11.381], ["Ru", 12.186, 10.021, 11.494], ["Ru", 12.569, 7.447, 11.522], ["Ru", 8.815, 4.692, 11.8], ["Ru", 9.185, 2.032, 11.848], ["Ru", 9.518, 9.641, 12.04], ["Ru", 9.94, 7.06, 12.074], ["Ru", 6.192, 4.307, 12.324], ["Ru", 6.554, 1.656, 12.361], ["Ru", 6.923, 9.288, 12.566], ["Ru", 7.321, 6.695, 12.598], ["Ru", 3.588, 3.936, 12.865], ["Ru", 3.959, 1.304, 12.916], ["Ru", 4.3, 8.914, 13.125], ["Ru", 4.693, 6.321, 13.142], ["Ru", 10.676, 3.564, 13.406], ["Ru", 1.318, 0.937, 13.446], ["Ru", 11.429, 8.561, 13.647], ["Ru", 11.808, 5.929, 13.695], ["Ru", 8.057, 3.195, 13.922], ["Ru", 8.442, 0.576, 13.974], ["Ru", 8.81, 8.183, 14.184], ["Ru", 9.184, 5.572, 14.246], ["Ru", 5.445, 2.827, 14.459], ["Ru", 5.818, 0.205, 14.508], ["Ru", 6.187, 7.823, 14.721], ["Ru", 6.564, 5.212, 14.764], ["Ru", 2.822, 2.462, 14.999], ["Ru", 7.305, 10.177, 15.036], ["Ru", 3.569, 7.45, 15.257], ["Ru", 3.944, 4.836, 15.307], ["Ru", 9.939, 2.086, 15.533], ["Ru", 4.683, 9.82, 15.584], ["Ru", 10.681, 7.085, 15.795], ["Ru", 11.059, 4.474, 15.843], ["Ru", 7.318, 1.72, 16.073], ["Ru", 11.801, 9.446, 16.113]], "upper_crystal": {"fills_the_heights_above_A": 16.223, "vectors_A": [[-9.7382, 0.0, 0.0], [-4.1066, -10.3436, 0.0], [0.7426, 4.988, 0.2679]], "atoms_A": [["Ru", 8.059, 6.711, 16.334], ["Ru", 8.437, 4.095, 16.379]]}}, "notes_on_the_results": {"doubts": ["The host has changed its form, which the added resistance includes. With the guests taken out again, r²SCAN relaxes it to 0.47 eV a repeat above the clean form, where it has 0.789 fΩ m² against the clean form's 0.76."]}, "run_times": ["search for the boundary's low forms, on the learned potentials NEP89, PET-MAD-XS and PET-MAD, 3 runs: 3,683 to 3,704 s each on 32 vCPUs (AMD EPYC).", "anneals by molecular dynamics, and relaxations with a learned potential, and not DFT (240 atoms): 334 s on one shared H100.", "r²SCAN relaxation of a form of the boundary, in our DFT code, 7 runs (240 atoms): 19 to 30 s each on one H200.", "r²SCAN single points of the grains' perfect crystals, in our DFT code, 2 runs (2 atoms): 10 to 12 s each on one H200.", "r²SCAN relaxation of the clean boundary, in our DFT code (236 atoms): 16 s on one H200.", "relaxations of the guest in the perfect crystal's holes, on the learned potential PET-MAD (145 atoms): 95 s on 16 vCPUs (Intel Xeon).", "r²SCAN relaxation of the guest in the perfect crystal, in our DFT code, 3 runs (144 to 145 atoms): 184 to 344 s each on 16 vCPUs (AMD EPYC).", "r²SCAN single point of the perfect supercell, in our DFT code (144 atoms): 56 s on 16 vCPUs (AMD EPYC).", "r²SCAN single point of the guest in the perfect crystal, in our DFT code (145 atoms): 90 s on one H200.", "r²SCAN single point of the perfect supercell, in our DFT code (144 atoms): 72 s on one H200.", "PBEsol relaxation of the bulk, in our DFT code (2 atoms): 8 s on 16 vCPUs (AMD EPYC).", "PBEsol single point of the guest in the perfect crystal, in our DFT code (145 atoms): 56 s on one H200.", "PBEsol single point of the perfect supercell, in our DFT code (144 atoms): 40 s on one H200.", "RPBE relaxation of the bulk, in our DFT code (2 atoms): 9 s on 16 vCPUs (AMD EPYC).", "RPBE single point of the guest in the perfect crystal, in our DFT code (145 atoms): 57 s on one H200.", "RPBE single point of the perfect supercell, in our DFT code (144 atoms): 44 s on one H200.", "r²SCAN single point of the bicrystal with its guests, in our DFT code (240 atoms): 117 s on one H200.", "PBEsol single point of the bicrystal with its guests, in our DFT code (240 atoms): 58 s on one H200.", "PBEsol single points of the grains' perfect crystals, in our DFT code (2 atoms): 13 s on one H200.", "RPBE single point of the bicrystal with its guests, in our DFT code (240 atoms): 53 s on one H200.", "RPBE single points of the grains' perfect crystals, in our DFT code (2 atoms): 9 s on one H200.", "r²SCAN single point of the bicrystal, in our DFT code (236 atoms): 90 s on one H200.", "PBEsol single point of the bicrystal, in our DFT code (236 atoms): 50 s on one H200.", "RPBE single point of the bicrystal, in our DFT code (236 atoms): 46 s on one H200.", "r²SCAN transmission in our DFT code, 3 runs (343 to 345 atoms): 297 to 319 s each on one H200.", "PBEsol transmission in our DFT code, 2 runs (343 to 345 atoms): 279 to 291 s each on one H200.", "LAK transmission in our DFT code, 2 runs (343 to 345 atoms): 324 to 334 s each on one H200.", "r²SCAN relaxation of the boundary with its guests taken out again, in our DFT code (236 atoms): 29 s on one H200."]}